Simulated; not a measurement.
{"formula": "Ti12MoSn3", "space_group": "Pmmm", "property": "altermagnetism and spin splitting", "method": {"name": "r²SCAN", "program": "dft", "known_error": "Its classing of a given order agreed with a second analysis for all 137 antiferromagnets in our tests, so it is as sure as the calculated order and structure."}, "notes": ["In the calculated order, spins are opposed in all of the Ti4–Ti4 pairs at 2.53 Å and in none of the Ti1–Ti1 pairs at 2.58 Å. An element's sites are numbered as they come in the structure. The real crystal's pattern can be another.", "The values leave out spin–orbit coupling.", "The remaining notes are on the crystal's structure and ground state.", "r²SCAN can give a metal moments that are too large, or that the real one lacks, and can choose the wrong order."], "caution": "The crystal's structure or ground state is in some doubt; see the notes after the results.", "values": {"is_altermagnet": false, "largest_spin_moment_within_a_sphere_μB": 0.68}, "structure": {"cell": {"a": 5.264, "b": 5.258, "c": 10.247}, "sites": [["Ti", "2m", 0, 0.255, 0], ["Ti", "2n", 0, 0.2501, 0.5], ["Ti", "2s", 0.5, 0, 0.1214], ["Ti", "2s", 0.5, 0, 0.3765], ["Ti", "4x", 0.2514, 0.5, 0.2322], ["Mo", "1f", 0.5, 0.5, 0], ["Sn", "1h", 0.5, 0.5, 0.5], ["Sn", "2q", 0, 0, 0.2506]], "relaxed_in": "r²SCAN", "starting_structure": "a calculated one from the Alexandria database"}, "ground_state": {"method": "r²SCAN", "program": "dft", "energy_above_hull_meV_per_atom": 27, "magnetic_order": "antiferromagnetic", "kind_of_order_is_decided_in_this_method": false}, "notes_on_the_results": {"notes": ["It isn't an altermagnet, since a translation takes one spin's atoms to the other's, which makes the two spins' bands the same at every k-point. None of the orders that were searched is one.", "The remaining notes are on the crystal's structure and ground state.", "The magnetic order is undecided, since the lowest states are too close to rank with confidence."]}}